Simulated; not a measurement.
{"formula": "TiB2", "space_group": "P6/mmm", "property": "dilute substitutional solute", "of": {"solute": "O", "on_the_site_of": "B"}, "method": {"name": "r²SCAN supercell, relaxed in a fixed cell and corrected for its strain", "program": "dft", "known_error": "In pure non-magnetic metals, plain r²SCAN missed 22 measured heats of solution by 0.13 eV on average and up to 0.5, 32 changes of volume by 0.6 Å³ and up to 3.8, with transition metals' the worst, and 18 bindings with a vacancy by 0.07 eV and up to 0.2, and all three heats at saturation were 0.3 to 0.7 eV too high; no compound was checked."}, "notes": ["One atom of O took the place of one of B in a supercell of 81 atoms that repeats every 9.6 Å, and the atoms were relaxed in the fixed cell.", "No site between the atoms was calculated. Each relaxation kept its starting symmetry, so a lower form with less would have been missed. Zero-point motion and the entropy of vibrations are left out.", "In a compound the vacancy that binds most strongly may be a rare one, and the commonest may bind much less, or be repelled."], "structure": {"cell": {"a": 3.025, "c": 3.222}, "sites": [["Ti", "1a", 0, 0, 0], ["B", "2d", "1/3", "2/3", 0.5]], "relaxed_in": "r²SCAN", "starting_structure": "a measured one from the Crystallography Open Database"}, "values": {"replaces": "B", "heat_of_solution_from_its_element_eV": 1.99, "chemical_potential_of_the_replaced_atom_for_that_heat_from_its_element_eV": -1.55, "heat_of_solution_at_saturation_eV": 6.86, "change_of_volume_Å3_per_solute_atom": 3.7, "strongest_binding_with_a_neighbouring_vacancy_eV": 3.26, "that_vacancy_is_of": "B"}, "ground_state": {"method": "r²SCAN", "program": "dft", "energy_above_hull_meV_per_atom": 0, "magnetic_order": "none"}, "notes_on_the_results": {"notes": ["Its heat of solution on B is 1.99 eV, counted from O₂ molecules. That is for the growth of the host that favours the solute most, with a chemical potential, counted from the element at 0 K, of −1.55 eV for B, in equilibrium with solid Ti₂B₃ from Alexandria. At saturation the heat on B is 6.86 eV, with chemical potentials, counted from the elements at 0 K, of −4.00 eV for O and −0.69 eV for B, in equilibrium with solid TiO₂ from the Materials Project. The higher that is, the less dissolves there. The other elements' sites weren't calculated, and may be cheaper.", "Relaxing moves the nearest atoms: 3 B by 0.11 Å outwards on average. By the cell's stress and the host's bulk modulus, each atom of O would swell the crystal by 3.7 Å³, or 43% of a mean atom's volume. For the fixed cell's strain, 0.01 eV has been taken off its energy there. No moment was put on the solute.", "Its binding energy with a vacancy of B at 1.75 Å is 3.26 eV, so they attract. There the O moves 0.11 Å away from the empty site. That is counted from the solute and the vacancy in cells of their own, with every cell corrected for its strain."]}, "run_times": {"this_property": ["Choice of a supercell: 2 s on 16 vCPUs (Intel Xeon).", "r²SCAN single point, 9 runs: from 9 s (3 atoms, 5,832 k-points) to 3.0 min (80 atoms, 6×6×6 k-mesh) on 16 vCPUs (AMD EPYC), summing to 8.5 min.", "r²SCAN relaxation in a fixed cell, 6 runs (3×3×3 k-mesh): from 25 s (81 atoms, 4 steps) to 47 s (80 atoms, 6 steps) on 16 vCPUs (AMD EPYC), summing to 3.5 min.", "Together these used 3.2 vCPU-hours.", "Its runs, timed or not, include those on the perfect crystal, but not any shared ones behind its elements' energies and its competing phases."]}}